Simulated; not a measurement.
{"formula": "ScTi2Nb", "space_group": "P4/mmm", "property": "magnetocrystalline anisotropy and orbital moments", "method": {"name": "r²SCAN with spin–orbit coupling, in the projected form, by second variation, summed by tetrahedra", "program": "dft", "known_error": "On 20 ferromagnetic metals in our tests, given their measured structures and orders, it had the measured easy direction for 16 and the anisotropy constant within a factor of two for 10, but another order can reverse its sign. r²SCAN has no unique form for spins that can tilt. On 60 random magnets with small cells, in the DFT code but with smearing, older PAW data and coarser k-meshes, the spin–orbit part in its multicollinear form, which we trust less, differed from the projected form's by a median of 21%, and had the other sign for 6. In the projected form, second variation came within 10% of self-consistent runs for 56 of the 58 of those that had both."}, "notes": ["The anisotropy is for 0 K, and includes the dipolar energy. We haven't tested the orbital moments against measurements.", "The remaining notes are on the crystal's structure and ground state.", "r²SCAN can give a metal moments that are too large, or that the real one lacks, and can choose the wrong order."], "structure": {"cell": {"a": 3.381, "c": 6.79}, "sites": [["Sc", "1a", 0, 0, 0], ["Ti", "2h", 0.5, 0.5, 0.2874], ["Nb", "1b", 0, 0, 0.5]], "relaxed_in": "r²SCAN", "starting_structure": "a calculated one from the Alexandria database"}, "values": {"anisotropy_constant_MJ_per_m3": -0.14, "anisotropy_energy_meV_per_magnetic_atom": -0.033, "easy_plane_at_right_angles_to": "c", "direction_is_clear_of_the_k_point_error": true, "orbital_moments_μB": {"spins along c": {"Ti": -0.024}, "spins along a": {"Ti": -0.02}}}, "ground_state": {"method": "r²SCAN", "program": "dft", "energy_above_hull_meV_per_atom": 76, "magnetic_order": "antiferromagnetic"}, "notes_on_the_results": {"notes": ["In the calculated order, spins are opposed in all of the Ti–Ti pairs at 2.89 Å and in all at 3.38 Å. The real crystal's pattern can be another.", "Spin–orbit coupling is added to the collinear state by second variation. In r²SCAN the spin moments within atomic spheres are Ti ±0.91 μB.", "The spins lie in the plane at right angles to c. Along c they cost 0.0335 meV per magnetic atom more, so K = −0.138 MJ/m³, to within about 0.011 from the k-points and how they are summed.", "In meV per magnetic atom, the energy along a less that along c is made of −0.0275 from spin–orbit coupling in second variation with smearing, −0.0055 from removing the smearing and −0.0005 from the dipolar fields between the atoms (without a sample's shape). Half the change in each element's spin–orbit energy is Sc −0.0013, Ti +0.0011, Nb −0.0275. That splits what two elements cause together equally between them, and would add up to the first part if second order were exact.", "Orbital moments are means over a site's atoms, projected on orthogonalised (Löwdin) atomic orbitals, in second variation, and positive where parallel to the atom's spin.", "The dipolar part is summed over the spin density of the run without spin–orbit coupling. It leaves out each atom's field on itself, taking an atom to be all the points that lie nearest to it.", "In its projected form, r²SCAN sees the spin density only along the direction that is being tested, so a tilt of the spins away from that direction has no exchange field.", "The finest k-mesh has 2,048 points. The directions' energies are summed on it by tetrahedra, which have no smearing but converge more slowly with the k-mesh. The density, the spin and orbital moments and the elements' shares have a Gaussian smearing of 0.1 eV. The PAW data and the cutoff, of 396 eV, are the defaults of the DFT code."]}, "run_times": {"this_property": ["r²SCAN single point (8 atoms, 256 k-points, spin-polarised): 16 s on 4 vCPUs (Intel Xeon).", "NumPy and SciPy, dipolar sum over the spin density: 3 s on 4 vCPUs (Intel Xeon).", "r²SCAN single point with force-theorem magnetic anisotropy, continued from the converged state (8 atoms, 256 k-points, 2,048-point k-mesh for the non-self-consistent bands, spin-polarised): 2.0 min on 4 vCPUs (Intel Xeon).", "Together these used 9.4 vCPU-minutes."]}}